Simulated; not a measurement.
{"step": "CH2CCHCCH* → CH2CCH* + CHC*", "face": "RuAl(100)", "about": "Part of a network of reactions for the thermal atomic layer deposition of RuAl on itself. The slab was cut from the crystal at rev-vdW-DF2's lattice (a = 2.993 Å), and is 8.8 Å thick, with its lowest 57% of atoms held and Al outermost. In rev-vdW-DF2 it had the lowest surface energy of 8 endings of 5 low-index faces that aren't polar, each in its smallest cell, at chemical potentials midway between those of the film's equilibria with its two neighbouring solids. In rev-vdW-DF2's tests of this slab with Cl, CO and an adatom, a finer k-mesh than the energies' moved an energy of adsorption by up to 0.02 eV (0.9%), a wider cell (where the site was the same) by 0.02 eV (0.9%), and more held layers by 0.02 eV (1.2%), where the percentages are of those energies' mean size.", "method": "Plane-wave PAW DFT in our DFT code. rev-vdW-DF2 made the structures and vibrations, from starts that learned potentials proposed, and r²SCAN+rVV10, optB88-vdW and RPBE are single points on those structures. optB88-vdW is close kin to rev-vdW-DF2, so their agreement shows little, and RPBE has no dispersion, so it binds large fragments too weakly. A star marks what is adsorbed. Each fragment is alone in its cell on a clean face, where a film that grows is crowded and rough. Energies are electronic, with no zero-point energy unless they say so. The slab is Al48Ru36, with its lowest 48 atoms held, in a cell of 1.07 nm² by 25 Å, with a dipole correction. Its k-mesh is 2×2 shifted for structures and 3×3 for energies, which are extrapolated from a Gaussian smearing of 0.2 eV. Each energy had a search for lower electronic states. rev-vdW-DF2's also tested for a magnet, and the other methods have spin only where it found one. Wavenumbers are with the slab held still, so by the reduced mass the stretch of a bond to one of its atoms is too low, by up to about half where that atom is much the lighter. Reactants and products are each at their lowest found, and apart, from runs that aren't among those timed here. Free molecules and solids were relaxed in rev-vdW-DF2 too, in cells and meshes of their own, and each method has one cutoff for them and the slab. Atoms count as bonded within 1.22 times the sum of their covalent radii plus 0.1 Å, and hollows of different stacking aren't told apart.", "search": "The learned potential PET-MAD began 18 scans and 40 guesses with the bonds half made, and refined the lowest, which it also tried at 24 other places. Another learned potential climbed from 32 copies of the lowest tops. DFT tried 3 of the lowest paths, and a lower one may exist. Moves between sites and conformers are taken to be faster than the step. One calculator jumped between all these structures, which is the likely cause of any warning on its trajectory's energy.", "known_errors": ["Against 15 barriers of small molecules on Ru, Rh, Ir and NiAl, derived from measurements (three are those of functionals that match molecular beams, one of them RPBE), the mean absolute error was 0.41 eV (46% of the mean size) in rev-vdW-DF2, 0.50 (55%) in r²SCAN+rVV10, 0.35 (39%) in optB88-vdW and 0.16 (18%) in RPBE. On average rev-vdW-DF2 put the 7 from the gas 0.56 eV (77%) too low, the 5 splittings on the surface 0.29 eV (31%) too low and the 3 recombinations 0.28 eV (22%) too high. In rev-vdW-DF2, 29 differences between them of over 0.2 eV (0.87 on average) were 58% off, and 86% had the right sign. So rev-vdW-DF2 missed our pass mark (0.2 eV and 25%, with differences under 50% off and 85% right in sign). RPBE met it. Trends between faces are barely tested. No measured case had a halogen, a precursor or a large ligand, or was on Mo or a silicide.", "A random 162 steps were searched again on PET-MAD alone, about three times as hard and from another seed. In rev-vdW-DF2 its top was over 0.1 eV lower (about 14% of a typical barrier) in 24, and that much higher in 11. Only 10 of the lower ones were converged saddles that lead to the products, and those were at most 0.5 eV lower.", "As a test of the program alone, VASP made r²SCAN+rVV10 single points on the same structures for 1099 steps of smaller fragments without spin. Its barriers differed from our DFT code's by a mean 0.004 eV (0.6% of their mean size), and by at most 0.03."], "outcome": "The top is a saddle that was converged on DFT's forces, with a negative curvature along its mode. DFT relaxations from its two sides gave the structures before and after it. Those could stop at 0.05 eV/Å, so either may be a shelf and no true minimum.", "top_above_the_reactants_eV": {"rev-vdW-DF2": 1.33, "r²SCAN+rVV10": 1.47, "optB88-vdW": 1.18, "RPBE": 1.18, "range": "0.29 eV, 22% of their mean size (0.29 eV without RPBE)"}, "top_above_the_free_molecule_eV": {"rev-vdW-DF2": -1.74, "r²SCAN+rVV10": -1.79, "optB88-vdW": -1.72, "RPBE": -0.6, "range": "1.19 eV, 81% of their mean size (0.07 eV without RPBE)", "signs": "agree"}, "reaction_energy_eV": {"rev-vdW-DF2": 0.59, "r²SCAN+rVV10": 0.74, "optB88-vdW": 0.42, "RPBE": 0.42, "range": "0.32 eV, 59% of their mean size (0.32 eV without RPBE)", "signs": "agree"}, "rates": {"about": "By transition-state theory, at kT/h over the highest in free energy of the top and the two sides, with no tunnelling, diffusion or count of equivalent paths. Where two fragments meet, a constant is per site, and is to be multiplied by both coverages. The adsorbate's atoms vibrate harmonically on a rigid slab, with imaginary modes and those under 50 cm⁻¹ raised to that, which understates the entropy of what is loosely bound.", "°C": [200, 300, 400], "forward": {"rev-vdW-DF2_zero_point_change_to_the_top_eV": -0.09, "rev-vdW-DF2_prefactor_over_the_top_at_300_°C_per_s": "1.9e+13", "log10_rate_constant_per_s": {"rev-vdW-DF2": [0.0, 2.4, 4.1], "r²SCAN+rVV10": [-1.5, 1.1, 3.0], "optB88-vdW": [1.6, 3.7, 5.2], "RPBE": [1.6, 3.7, 5.2], "range": [3.1, 2.6, 2.2], "range_without_RPBE": [3.1, 2.6, 2.2]}}, "backward": {"rev-vdW-DF2_zero_point_change_to_the_top_eV": -0.03, "rev-vdW-DF2_prefactor_over_the_top_at_300_°C_per_s": "7.1e+12", "log10_rate_constant_per_s": {"rev-vdW-DF2": [5.2, 6.6, 7.6], "r²SCAN+rVV10": [5.3, 6.6, 7.6], "optB88-vdW": [5.0, 6.4, 7.4], "RPBE": [5.0, 6.4, 7.4], "range": [0.3, 0.2, 0.2], "range_without_RPBE": [0.3, 0.2, 0.2]}}, "from_the_gas": {"about": "Of an ideal gas that is trapped at every collision, and then either leaves or takes this step, on 15 sites a nm².", "collisions_per_site_and_s_at_10_Pa": [10000.0, 9200.0, 8500.0], "log10_chance_per_collision": {"rev-vdW-DF2": [0.0, 0.0, 0.0], "r²SCAN+rVV10": [0.0, 0.0, 0.0], "optB88-vdW": [0.0, 0.0, 0.0], "RPBE": [-0.2, -1.1, -1.8], "range": [0.2, 1.1, 1.8], "range_without_RPBE": [0.0, 0.0, 0.0]}}}, "in_rev-vdW-DF2": {"apart": {"CH2CCHCCH*": "C to 2 Al (×2); C to 4 Al and 1 Ru; C to 3 Al and 1 Ru; C to 1 Al", "CH2CCH*": "C to 2 Al and 1 Ru; C to 2 Al; C to 1 Al", "CHC*": "C to 4 Al and 1 Ru; C to 1 Al"}, "along_the_path": {"before": {"eV_against_the_top_on_the_structures_mesh": -0.82, "parting_C3–C4_Å": 1.51, "bonded": "C to 2 Al; C to 4 Al and 1 Ru; C to 1 Al (×3)"}, "top": {"eV_against_the_top_on_the_structures_mesh": 0.0, "parting_C3–C4_Å": 2.29, "bonded": "C to 2 Al; C to 4 Al and 1 Ru; C to 1 Al (×3)"}, "after": {"eV_against_the_top_on_the_structures_mesh": -0.63, "parting_C3–C4_Å": 3.07, "bonded": "C to 2 Al (×2); C to 4 Al and 1 Ru; C to 2 Al and 1 Ru; C to 1 Al"}}, "at_the_top": {"bonds_to_the_slab_Å": {"C1–Al(s)": [2.12, 2.31], "C3–Ru(s)": [1.99], "C3–Al(s)": [2.19, 2.28, 2.31, 2.48], "C4–Al(s)": [2.0], "C6–Al(s)": [2.04], "C7–Al(s)": [2.12]}, "own_bonds_Å": {"C1–H2": 1.09, "C1–C3": 1.35, "C4–H5": 1.11, "C4–C6": 1.39, "C6–C7": 1.44, "C7–H8": 1.1, "C7–H9": 1.1}, "bader_charge_e": -3.3, "bader_charges_e": {"C1": -0.77, "H2": 0.06, "C3": -0.83, "C4": -0.63, "H5": 0.01, "C6": -0.62, "C7": -0.52, "H8": -0.01, "H9": -0.0}, "work_function_eV": {"clean": 3.36, "with_it": 3.61}, "d_band_centre_of_the_bonded_atoms_when_clean_eV": -1.24, "largest_move_of_a_slab_atom_Å": 0.2, "wavenumbers_cm-1": "253i 169 184 235 288 294 368 375 399 408 471 564 639 678 725 866 873 968 1014 1107 1333 1374 1407 2912 2932 2998 3057", "structure_Å": "C1 0.00 0.00 1.70; H2 -0.07 0.04 2.79; C3 -0.73 -0.72 0.82; C4 -2.22 -2.13 1.84; H5 -2.62 -1.94 2.86; C6 -1.49 -3.28 1.61; C7 -1.63 -4.61 2.16; H8 -2.39 -4.77 2.94; H9 -0.68 -5.12 2.40; Al(s) -1.00 1.33 0.10; Al(s) 1.44 -0.31 0.16; Ru(s) -0.70 -0.87 -1.16; Al(s) -2.85 -1.24 0.16; Al(s) -0.19 -3.02 0.07; Al(s) -1.90 -5.38 0.20"}}, "notes": ["No barrier was sought between the gas and its adsorbed state."], "run_times": ["a search for a fragment's poses with the learned potential PET-MAD (93 atoms): 607 s on 16 vCPUs (AMD EPYC).", "a search for a step's saddles with the learned potential PET-MAD (93 atoms): 742 s on 16 vCPUs (AMD EPYC).", "rev-vdW-DF2 search for a saddle and its ends in our DFT code, with the learned potential PET-MAD choosing the steps, 2 runs (93 atoms): 391 to 582 s each on 16 vCPUs (AMD EPYC).", "rev-vdW-DF2 relaxation of a slab in our DFT code (84 atoms): 28 s on 16 vCPUs (AMD EPYC).", "rev-vdW-DF2 single point on a slab in our DFT code, with a search for lower electronic states, 3 runs (84 to 93 atoms): 19 to 247 s each on 16 vCPUs (AMD EPYC).", "r²SCAN+rVV10 single point on a slab in our DFT code, with a search for lower electronic states, 2 runs (84 to 93 atoms): 89 to 172 s each on 16 vCPUs (AMD EPYC).", "optB88-vdW single point on a slab in our DFT code, with a search for lower electronic states, 2 runs (84 to 93 atoms): 42 to 54 s each on 16 vCPUs (AMD EPYC).", "RPBE single point on a slab in our DFT code, with a search for lower electronic states, 2 runs (84 to 93 atoms): 21 to 32 s each on 16 vCPUs (AMD EPYC).", "searches for saddles and their ends with a learned potential, and not DFT (93 atoms): 9 s on one shared H100.", "rev-vdW-DF2 force constants of an adsorbate by finite differences in our DFT code, 2 runs (93 atoms): 421 to 576 s each on 16 vCPUs (AMD EPYC)."]}